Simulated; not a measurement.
{"formula": "CaAu2F12", "space_group": "P-4m2", "property": "Bader charges", "method": {"name": "r²SCAN+rVV10, with Bader's analysis of the density", "program": "our DFT code", "known_error": "In our tests on over 100 crystals, our DFT code's and VASP's mean charges of an element differed by 0.01 e in the median, and by about 0.3 e at most, in perchlorates, where our DFT code's match a calculation with all the electrons."}, "notes": ["Sites are numbered by element in the order of the structure's list, and are given only where an element's atoms differ by 0.05 e or more.", "A Bader charge is not an oxidation state: in a salt it's usually smaller, and in an alloy it also counts how the atoms share the space.", "Our own script averages the atoms' charges, and gives any maximum of the density on a bond between two like atoms of a non-metal or metalloid to those atoms.", "The values leave out spin–orbit coupling.", "The remaining notes are on the crystal's structure and ground state.", "A crystal with this formula and space group has been made, but this one began from another, predicted structure, and needn't have the same arrangement of atoms.", "A real form can lie above another if it is made at high pressure or temperature. DFT can also misrank two forms, as r²SCAN puts rutile above anatase, and hcp Co above bcc.", "In our tests on compounds of Rh, Ir, Pd, Pt or Au with oxygen or a halogen, the gap in r²SCAN+rVV10 was typically 30 to 50% narrower than HSE06's, which may itself be too wide."], "caution": "The crystal's structure or ground state is in some doubt; see the notes after the results.", "values": {"mean_charges_e": {"Ca": 1.74, "Au": 2.18, "F": -0.51}, "charges_of_unlike_sites_e": {"F1": -0.51, "F2": -0.46, "F3": -0.52}, "mean_basin_volumes_Å3": {"Ca": 12.3, "Au": 11.6, "F": 14.5}}, "structure": {"cell": {"a": 6.014, "c": 6.465}, "sites": [["Ca", "1a", 0, 0, 0], ["Au", "2g", 0, 0.5, 0.2391], ["F", "2g", 0, 0.5, -0.0564], ["F", "2g", 0, 0.5, 0.5316], ["F", "8l", 0.2579, 0.2066, 0.7718]], "relaxed_in": "r²SCAN+rVV10", "starting_structure": "a calculated one from the Open Quantum Materials Database"}, "ground_state": {"method": "r²SCAN+rVV10", "program": "our DFT code", "energy_above_hull_meV_per_atom": 34, "magnetic_order": "none"}, "notes_on_the_results": {"notes": ["The basins leave out 10% of the cell, where the density is under 0.001 electrons per bohr³.", "The remaining notes are on the crystal's structure and ground state.", "The crystal's relaxation moved far from the starting structure.", "The crystal lies 34 meV per atom above another structure of this formula, one built by analogy in space group C2."]}, "run_times": {"this_property": ["Our DFT code, r²SCAN+rVV10 single point with Bader charges (15 atoms, 144 k-points): 24 s on 4 vCPUs (AMD EPYC)."]}}